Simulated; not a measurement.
{"step": "SiH2I2* → SiHI2* + H*", "covered_by": "I*, 6 in the cell, or 5.1 a nm²", "face": "CoSi(100)", "about": "Part of a network of reactions for the thermal atomic layer deposition of CoSi on itself. The slab was cut from the crystal at rev-vdW-DF2's lattice (a = 4.419 Å), and is 7.5 Å thick, with its lowest 50% of atoms held and Co and Si outermost. In rev-vdW-DF2 it had the lowest surface energy, by only 1 to 3%, of 29 endings of 6 low-index faces that aren't polar, each in its smallest cell, at chemical potentials midway between those of the film's equilibria with its two neighbouring solids. In rev-vdW-DF2's tests of this slab with Cl, CO and an adatom, a finer k-mesh than the energies' moved an energy of adsorption by up to 0.008 eV (0.5%), a wider cell (where the site was the same) by 0.005 eV (0.3%), and more held layers by 0.01 eV (0.7%), where the percentages are of those energies' mean size. The clean slab has no moment in rev-vdW-DF2, but r²SCAN+rVV10 has a magnetic state that is 20 meV an atom lower, which isn't used.", "method": "Plane-wave PAW DFT in our DFT code. rev-vdW-DF2 made the structures and vibrations, from starts that learned potentials proposed, and r²SCAN+rVV10, optB88-vdW and RPBE are single points on those structures. optB88-vdW is close kin to rev-vdW-DF2, so their agreement shows little. RPBE has no dispersion, so it binds large fragments too weakly, to the slab and to each other. A star marks what is adsorbed. Energies are electronic, with no zero-point energy unless they say so. PET-MAD ran with D3 dispersion. The slab is Co48Si48, with its lowest 48 atoms held, in a cell of 1.17 nm² by 25 Å, with a dipole correction. Its k-mesh is 2×2 shifted for structures and 3×3 for energies, which are extrapolated from a Gaussian smearing of 0.2 eV. Each energy had a search for lower electronic states. rev-vdW-DF2's also tested for a magnet, and the other methods have spin only where it found one. In a bond or a structure the slab's atoms are marked (s) and the layer's (l), and z is from the slab's highest atom under the layer alone. Atoms count as bonded within 1.22 times the sum of their covalent radii plus 0.1 Å, and hollows of different stacking aren't told apart. Wavenumbers are with the slab held still, so by the reduced mass the stretch of a bond to one of its atoms is too low, by up to about half where that atom is much the lighter. The layer is held still too, so the stretch of a heavy atom's bond to one of its light atoms can be several times too low. The layer's copies are spectators, and whatever the equation names is added to them. Every structure has that same count, which stay whole on the slab but are arranged anew, and its energy is taken against the layer alone, as its own search arranged it, which needn't be the lowest way. What is added can squeeze the spectators into the rest of a small cell, which can cost more than on a wide face at this coverage. Only a metal atom that is added, bare or in a complex, may bond to spectators, and not if one of its ligands is their like. Any other bond to one counts as another species, and so as another step. Whether such a layer would form, or last at a process's temperature, isn't tested here. Each reactant and product is at its lowest found, in a cell of its own with the whole layer. But SiH2I2* was sought by landing the free molecule, so a lower form may lie behind a barrier. A path may pass through such a form, and the values still count from the given one.", "the_layer_alone_in_rev-vdW-DF2": {"copies_by_their_bonds": {"I to 1 Co and 1 Si": 6}}, "search": "The learned potential PET-MAD began 18 scans and 40 guesses with the bonds half made, tried tops in 64 further arrangements of the spectators, and refined the lowest. DFT tried 2 of its lowest paths, and a lower one may exist. Moves between sites, of the spectators too, are taken to be faster than the step.", "known_errors": ["Against 15 barriers of small molecules on Ru, Rh, Ir and NiAl, derived from measurements (three are those of functionals that match molecular beams, one of them RPBE), the mean absolute error was 0.41 eV (46% of the mean size) in rev-vdW-DF2, 0.50 (55%) in r²SCAN+rVV10, 0.35 (39%) in optB88-vdW and 0.16 (18%) in RPBE. On average rev-vdW-DF2 put the 7 from the gas 0.56 eV (77%) too low, the 5 splittings on the surface 0.29 eV (31%) too low and the 3 recombinations 0.28 eV (22%) too high. In rev-vdW-DF2, 29 differences between them of over 0.2 eV (0.87 on average) were 58% off, and 86% had the right sign. So rev-vdW-DF2 missed our pass mark (0.2 eV and 25%, with differences under 50% off and 85% right in sign). RPBE met it. Trends between faces are barely tested. No measured case had a halogen, a precursor or a large ligand, or was on Mo or a silicide.", "That check is of clean faces. Among spectators only two values were checked, water's binding among O on Ru and CO's barrier to burning among O on Rh (with 0.44 of a layer, against the measured 0.5), and the mean absolute error was 0.18 eV (20% of the mean size) in rev-vdW-DF2, 0.33 (37%) in r²SCAN+rVV10, 0.18 (21%) in optB88-vdW and 0.27 (30%) in RPBE. These are too few for a pass.", "A lower arrangement may exist. A fragment that is no step's reactant has seldom had such a start.", "Of 161 random states and tops on covered faces, a search twice as long from another seed found one lower by over 0.1 eV for 29 (18%), by 1.12 eV at most, and only a higher one for 25. It found one for 1 of the 2 that had none.", "In 14 random cases with no spin in the narrower cells, VASP's r²SCAN+rVV10 gave the saddles' heights over their two ends within 0.008 eV of this program's on average (1.0% of their mean size), and 0.04 eV at worst."], "outcome": "The top is a saddle that was converged on DFT's forces, with a negative curvature along its mode. DFT relaxations from its two sides gave the structures before and after it. Those could stop at 0.05 eV/Å, so either may be a shelf and no true minimum.", "top_above_the_reactants_eV": {"covered": {"rev-vdW-DF2": 0.33, "r²SCAN+rVV10": 0.35, "optB88-vdW": 0.59, "RPBE": 1.62, "range": "1.29 eV, 179% of their mean size (0.26 eV without RPBE)"}, "clean": {"rev-vdW-DF2": 0.61, "r²SCAN+rVV10": 0.73, "optB88-vdW": 0.56, "RPBE": 0.61}}, "top_above_the_free_molecule_eV": {"covered": {"rev-vdW-DF2": -0.05, "r²SCAN+rVV10": -0.08, "optB88-vdW": 0.09, "RPBE": 1.86, "range": "1.94 eV, 373% of their mean size (0.17 eV without RPBE)", "signs": "differ"}, "clean": {"rev-vdW-DF2": -1.89, "r²SCAN+rVV10": -2.0, "optB88-vdW": -1.84, "RPBE": -0.61}}, "top_above_the_products_eV": {"covered": {"rev-vdW-DF2": 0.21, "r²SCAN+rVV10": 0.21, "optB88-vdW": 0.23, "RPBE": 0.29, "range": "0.08 eV, 34% of their mean size (0.02 eV without RPBE)"}, "clean": {"rev-vdW-DF2": 0.84, "r²SCAN+rVV10": 1.01, "optB88-vdW": 0.65, "RPBE": 0.77}}, "reaction_energy_eV": {"covered": {"rev-vdW-DF2": 0.11, "r²SCAN+rVV10": 0.14, "optB88-vdW": 0.37, "RPBE": 1.33, "range": "1.22 eV, 250% of their mean size (0.26 eV without RPBE)", "signs": "agree"}, "clean": {"rev-vdW-DF2": -0.23, "r²SCAN+rVV10": -0.28, "optB88-vdW": -0.1, "RPBE": -0.15}}, "rise_of_the_top_from_the_clean_face_eV": {"rev-vdW-DF2": 1.84, "r²SCAN+rVV10": 1.92, "optB88-vdW": 1.93, "RPBE": 2.47, "range": "0.63 eV, 31% of their mean size (0.09 eV without RPBE)", "signs": "agree"}, "rates": {"about": "By transition-state theory, at kT/h over the highest in free energy of the top and the two sides, with no tunnelling, diffusion or count of equivalent paths. Where two fragments meet, a constant is per site, and is to be multiplied by both coverages. The adsorbate's atoms vibrate harmonically on a rigid slab, with imaginary modes and those under 50 cm⁻¹ raised to that, which understates the entropy of what is loosely bound. They leave out the layer's own vibrations and the entropy of its arrangements.", "°C": [200, 300, 400], "forward": {"rev-vdW-DF2_zero_point_change_to_the_top_eV": -0.1, "rev-vdW-DF2_prefactor_over_the_top_at_300_°C_per_s": "2.8e+12", "log10_rate_constant_per_s": {"rev-vdW-DF2": [10.0, 10.5, 10.8], "r²SCAN+rVV10": [9.8, 10.3, 10.7], "optB88-vdW": [7.2, 8.1, 8.8], "RPBE": [-3.8, -0.9, 1.2], "range": [13.8, 11.4, 9.6], "range_without_RPBE": [2.8, 2.4, 2.0]}}, "backward": {"rev-vdW-DF2_zero_point_change_to_the_top_eV": -0.04, "rev-vdW-DF2_prefactor_over_the_top_at_300_°C_per_s": "8.0e+12", "log10_rate_constant_per_s": {"rev-vdW-DF2": [11.0, 11.4, 11.7], "r²SCAN+rVV10": [11.0, 11.4, 11.7], "optB88-vdW": [10.9, 11.3, 11.6], "RPBE": [10.2, 10.7, 11.1], "range": [0.8, 0.7, 0.6], "range_without_RPBE": [0.1, 0.1, 0.1]}}, "from_the_gas": {"about": "Of an ideal gas that is trapped at every collision, and then either leaves or takes this step, on 15 sites a nm². It assumes a free way to where the path begins, which may be a ready hole in the layer, so the real chance may be orders of magnitude lower.", "collisions_per_site_and_s_at_10_Pa": [4800.0, 4400.0, 4000.0], "log10_chance_per_collision_if_the_way_in_is_free": {"rev-vdW-DF2": [-3.6, -3.6, -3.6], "r²SCAN+rVV10": [-3.3, -3.4, -3.4], "optB88-vdW": [-5.1, -4.8, -4.6], "RPBE": [-24.0, -20.4, -17.9], "range": [20.7, 17.0, 14.5], "range_without_RPBE": [1.8, 1.4, 1.2]}}}, "in_rev-vdW-DF2": {"apart": {"SiH2I2*": "it lies clear of the slab", "H*": "H to 2 Co", "SiHI2*": "Si to 1 Co and 1 Si"}, "along_the_path": {"before": {"eV_against_the_top_on_the_structures_mesh": -0.04, "parting_Si2–H3_Å": 1.88, "bonded": "Si to 1 Co and 1 Si; H to 1 Co"}, "top": {"eV_against_the_top_on_the_structures_mesh": 0.0, "parting_Si2–H3_Å": 2.29, "bonded": "I to 1 Si; Si to 1 Co and 1 Si; H to 1 Co"}, "after": {"eV_against_the_top_on_the_structures_mesh": -0.1, "parting_Si2–H3_Å": 2.8, "bonded": "I to 1 Si; Si to 1 Co and 1 Si; H to 2 Co"}}, "at_the_top": {"bonds_to_the_slab_Å": {"I1–Si(s)": [3.11], "Si2–Co(s)": [2.24], "Si2–Si(s)": [2.71], "H3–Co(s)": [1.51]}, "own_bonds_Å": {"I1–Si2": 2.59, "Si2–H4": 1.53, "Si2–I5": 2.51}, "bader_charge_e": -0.12, "bader_charges_e": {"I1": -0.37, "Si2": 1.41, "H3": -0.13, "H4": -0.61, "I5": -0.42}, "work_function_eV": {"the_layer_alone": 5.25, "with_it": 5.23}, "wavenumbers_cm-1": "378i 33 41 64 70 73 103 225 267 297 358 603 679 1832 1908", "to_the_nearest_spectators_Å": ["I1–I(l) 3.75", "I1–I(l) 3.78", "H4–I(l) 3.91"], "structure_Å": "I1 0.00 0.00 2.76; Si2 -0.45 -2.45 2.08; H3 1.48 -2.84 0.91; H4 -1.97 -2.35 2.18; I5 0.13 -3.48 4.30; Si(s) 1.00 1.08 0.02; Si(s) -1.98 -2.01 -0.10; Co(s) 0.26 -2.97 0.02; I(l) -0.67 3.66 2.31; I(l) 3.51 -1.34 2.27; I(l) -5.75 -3.32 2.41"}}, "notes": ["SiH2I2* is bound differently on the clean face (I to 1 Co; Si to 1 Co and 1 Si; H to 1 Co; I to 1 Co and 1 Si), so the two faces' values are of unlike states.", "On the clean face, the Si–H distance is already 2.03 Å in the minimum before the saddle, which is past what counts as a bond. ", "In RPBE the reactant lies above the free molecule at this structure, so barriers and rates from that state mean little there."], "doubts": ["The barrier to getting through the layer from the gas has no estimate here, and may be what limits this step.", "Some of these results are doubtful; see the notes after them."], "notes_on_the_results": {"doubts": ["On PET-MAD 9 of 56 starts of SiH2I2* broke up, so it may split where it reaches the slab, as most of those starts put it in a ready hole in the layer. Its state is only the lowest that stayed whole.", "In rev-vdW-DF2 1 of 4 starts of SiH2I2* on the clean face didn't stay as they were. The lowest of those became SiHI2* + H*, 0.06 eV below the given state, which may be short-lived.", "On PET-MAD 35 of 112 starts of SiH2I2* on the clean face broke up, so it may split as it lands. Its state is only the lowest that stayed whole."]}, "run_times": ["a search for a fragment's layers with the learned potential PET-MAD (108 atoms): 1,968 s on 16 vCPUs (AMD EPYC).", "anneals by molecular dynamics, and relaxations with a learned potential, and not DFT (102 atoms): 133 s on one shared H100.", "relaxations with a learned potential, and not DFT (102 atoms): 2 s on one shared H100.", "rev-vdW-DF2 relaxation of a slab in our DFT code, 5 runs (102 atoms): 63 to 106 s each on 16 vCPUs (AMD EPYC).", "rev-vdW-DF2 single point on a slab in our DFT code, with a search for lower electronic states, 4 runs (102 to 107 atoms): 61 to 609 s each on 16 vCPUs (AMD EPYC, Intel Xeon).", "a search for a fragment's poses with the learned potential PET-MAD (101 atoms): 1,307 s on 16 vCPUs (AMD EPYC).", "a search for a step's saddles with the learned potential PET-MAD, 2 runs (101 to 107 atoms): 1,252 to 2,839 s each on 16 vCPUs (AMD EPYC, Intel Xeon).", "a search for a fragment's poses among spectators with the learned potential PET-MAD (107 atoms): 1,231 s on 16 vCPUs (Intel Xeon).", "rev-vdW-DF2 search for a saddle and its ends in our DFT code, with the learned potential PET-MAD choosing the steps (107 atoms): 1,040 s on 16 vCPUs (AMD EPYC).", "r²SCAN+rVV10 single point on a slab in our DFT code, with a search for lower electronic states, 2 runs (102 to 107 atoms): 188 to 194 s each on 16 vCPUs (AMD EPYC).", "optB88-vdW single point on a slab in our DFT code, with a search for lower electronic states, 2 runs (102 to 107 atoms): 50 to 60 s each on 16 vCPUs (AMD EPYC).", "RPBE single point on a slab in our DFT code, with a search for lower electronic states, 2 runs (102 to 107 atoms): 47 to 81 s each on 16 vCPUs (AMD EPYC).", "rev-vdW-DF2 force constants of an adsorbate by finite differences in our DFT code (107 atoms): 473 s on 16 vCPUs (AMD EPYC)."]}